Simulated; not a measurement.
{"step": "Al(CH3)3I* → Al(CH3)2I* + CH3*", "face": "Mo(110)", "about": "Part of a network of reactions for the thermal atomic layer deposition of Mo on itself. The slab was cut from the crystal at rev-vdW-DF2's lattice (a = 3.149 Å), and is 6.7 Å thick, with its lowest 50% of atoms held. In rev-vdW-DF2's tests of this slab with Cl, CO and an adatom, a finer k-mesh than the energies' moved an energy of adsorption by up to 0.03 eV (1.5%), a wider cell (where the site was the same) by 0.02 eV (0.8%), and more held layers by 0.02 eV (0.9%), where the percentages are of those energies' mean size. ", "method": "Plane-wave PAW DFT in our DFT code. rev-vdW-DF2 made the structures and vibrations, from starts that learned potentials proposed, and r²SCAN+rVV10, optB88-vdW and RPBE are single points on those structures. optB88-vdW is close kin to rev-vdW-DF2, so their agreement shows little, and RPBE has no dispersion, so it binds large fragments too weakly. A star marks what is adsorbed. Each fragment is alone in its cell on a clean face, where a film that grows is crowded and rough. Energies are electronic, with no zero-point energy unless they say so. The slab is Mo64, with its lowest 32 atoms held, in a cell of 1.12 nm² by 25 Å, with a dipole correction. Its k-mesh is 2×2 shifted for structures and 3×3 for energies, which are extrapolated from a Gaussian smearing of 0.2 eV. Each energy had a search for lower electronic states. rev-vdW-DF2's also tested for a magnet, and the other methods have spin only where it found one. Wavenumbers are with the slab held still, so by the reduced mass the stretch of a bond to one of its atoms is too low, by up to about half where that atom is much the lighter. Reactants and products are each at their lowest found, and apart, from runs that aren't among those timed here. Atoms count as bonded within 1.22 times the sum of their covalent radii plus 0.1 Å, and hollows of different stacking aren't told apart.", "search": "The learned potential PET-MAD began 18 scans and 40 guesses with the bonds half made, and refined the lowest, which it also tried at 24 other places. Another learned potential climbed from 32 copies of the lowest tops. DFT tried 3 of the lowest paths, and a lower one may exist. Moves between sites and conformers are taken to be faster than the step. One calculator jumped between all these structures, which is the likely cause of any warning on its trajectory's energy.", "known_errors": ["Against 15 barriers of small molecules on Ru, Rh, Ir and NiAl, derived from measurements (three are those of functionals that match molecular beams, one of them RPBE), the mean absolute error was 0.41 eV (46% of the mean size) in rev-vdW-DF2, 0.50 (55%) in r²SCAN+rVV10, 0.35 (39%) in optB88-vdW and 0.16 (18%) in RPBE. On average rev-vdW-DF2 put the 7 from the gas 0.56 eV (77%) too low, the 5 splittings on the surface 0.29 eV (31%) too low and the 3 recombinations 0.28 eV (22%) too high. In rev-vdW-DF2, 29 differences between them of over 0.2 eV (0.87 on average) were 58% off, and 86% had the right sign. So rev-vdW-DF2 missed our pass mark (0.2 eV and 25%, with differences under 50% off and 85% right in sign). RPBE met it. Trends between faces are barely tested. No measured case had a halogen, a precursor or a large ligand, or was on Mo or a silicide.", "In all 26 whole reactions that were checked against tabulated enthalpies (of metal halides, carbonyls and RuO₄), all four methods put the way from the gaseous precursor to the film too far uphill, by a mean 1.6 to 1.9 eV a molecule (47% to 57% of the mean size). Their spread doesn't show this error, and how it's shared among the steps is unknown.", "A random 162 steps were searched again on PET-MAD alone, about three times as hard and from another seed. In rev-vdW-DF2 its top was over 0.1 eV lower (about 14% of a typical barrier) in 24, and that much higher in 11. Only 10 of the lower ones were converged saddles that lead to the products, and those were at most 0.5 eV lower.", "As a test of the program alone, VASP made r²SCAN+rVV10 single points on the same structures for 1099 steps of smaller fragments without spin. Its barriers differed from our DFT code's by a mean 0.004 eV (0.6% of their mean size), and by at most 0.03."], "outcome": "The top is a saddle that was converged on DFT's forces, with a negative curvature along its mode. DFT relaxations from its two sides gave the structures before and after it. Those could stop at 0.05 eV/Å, so either may be a shelf and no true minimum.", "top_above_the_reactants_eV": {"rev-vdW-DF2": 0.36, "r²SCAN+rVV10": 0.41, "optB88-vdW": 0.43, "RPBE": 0.35, "range": "0.08 eV, 21% of their mean size (0.07 eV without RPBE)"}, "rates": {"about": "By transition-state theory, at kT/h over the highest in free energy of the top and the two sides, with no tunnelling, diffusion or count of equivalent paths. Where two fragments meet, a constant is per site, and is to be multiplied by both coverages. The adsorbate's atoms vibrate harmonically on a rigid slab, with imaginary modes and those under 50 cm⁻¹ raised to that, which understates the entropy of what is loosely bound.", "°C": [200, 300, 400], "forward": {"rev-vdW-DF2_zero_point_change_to_the_top_eV": 0.0, "rev-vdW-DF2_prefactor_over_the_top_at_300_°C_per_s": "2.9e+12", "log10_rate_constant_per_s": {"rev-vdW-DF2": [8.7, 9.4, 9.8], "r²SCAN+rVV10": [8.1, 8.9, 9.4], "optB88-vdW": [8.0, 8.8, 9.3], "RPBE": [8.8, 9.4, 9.9], "range": [0.8, 0.6, 0.6], "range_without_RPBE": [0.7, 0.6, 0.5]}}}, "in_rev-vdW-DF2": {"apart": {"Al(CH3)3I*": "I to 3 Mo", "CH3*": "C to 3 Mo"}, "along_the_path": {"before": {"eV_against_the_top_on_the_structures_mesh": -0.11, "parting_Al1–C2_Å": 2.36, "bonded": "C to 3 Mo; H to 1 Mo (×2); I to 2 Mo"}, "top": {"eV_against_the_top_on_the_structures_mesh": 0.0, "parting_Al1–C2_Å": 2.68, "bonded": "C to 3 Mo; H to 1 Mo; I to 3 Mo"}, "after": {"eV_against_the_top_on_the_structures_mesh": -2.36, "parting_Al1–C2_Å": 3.46, "bonded": "Al to 4 Mo; C to 3 Mo; H to 1 Mo (×3); C to 2 Mo; I to 3 Mo"}}, "at_the_top": {"bonds_to_the_slab_Å": {"C2–Mo(s)": [2.32, 2.46, 2.47], "H4–Mo(s)": [2.15], "I14–Mo(s)": [2.91, 2.91, 3.13]}, "own_bonds_Å": {"Al1–C6": 1.95, "Al1–C10": 1.95, "Al1–I14": 2.74}, "bader_charge_e": -0.55, "bader_charges_e": {"Al1": 2.13, "C2": -0.57, "C6": -0.75, "C10": -0.73, "I14": -0.62}, "work_function_eV": {"clean": 4.84, "with_it": 3.8}, "d_band_centre_of_the_bonded_atoms_when_clean_eV": -0.21, "largest_move_of_a_slab_atom_Å": 0.08, "wavenumbers_cm-1": "63i 21 51 65 71 81 90 98 120 132 137 168 212 239 364 460 498 551 600 616 664 682 715 717 1100 1180 1185 1223 1315 1384 1389 1394 1403 2524 2638 2780 2922 2930 2997 3001 3017 3018", "structure_Å": "Al1 0.00 0.00 3.69; C2 -0.30 -1.85 1.77; H3 -1.17 -1.24 2.17; H4 0.71 -1.44 2.08; H5 -0.38 -2.84 2.28; C6 1.91 0.07 4.08; H7 2.44 0.76 3.41; H8 2.05 0.40 5.12; H9 2.38 -0.92 3.97; C10 -1.47 -0.65 4.80; H11 -1.59 -0.01 5.69; H12 -2.44 -0.65 4.26; H13 -1.28 -1.68 5.15; I14 -0.99 2.25 2.47; Mo(s) -1.53 -1.02 -0.01; Mo(s) -0.53 -3.59 0.04; Mo(s) 1.25 -1.07 0.03; Mo(s) -2.42 1.56 0.03; Mo(s) 0.40 1.51 0.03; Mo(s) -0.58 4.14 0.00"}}, "notes": ["Al(CH3)2I* has no energy, as it relaxed to Al(CH3)* + CH3* + I*.", "Past the top further bonds part, to give Al(CH3)2* + CH3* + I*, so the path doesn't end at the equation's products, and any backward rate follows only from detailed balance."], "doubts": ["Some of these results are doubtful; see the notes after them."], "notes_on_the_results": {"doubts": ["Al(CH3)3I* has a pose 1.26 eV lower in rev-vdW-DF2 that counts as broken, though its Al–C distance is only 2.77 Å, so its energy depends on where a bond is taken to end."]}, "run_times": ["a search for a fragment's poses with the learned potential PET-MAD (78 atoms): 471 s on 16 vCPUs (AMD EPYC).", "a search for a step's saddles with the learned potential PET-MAD (78 atoms): 1,592 s on 16 vCPUs (Intel Xeon).", "rev-vdW-DF2 search for a saddle and its ends in our DFT code, with the learned potential PET-MAD choosing the steps, 2 runs (78 atoms): 696 to 837 s each on 16 vCPUs (AMD EPYC, Intel Xeon).", "rev-vdW-DF2 relaxation of a slab in our DFT code (64 atoms): 29 s on 16 vCPUs (AMD EPYC).", "rev-vdW-DF2 single point on a slab in our DFT code, with a search for lower electronic states, 3 runs (64 to 78 atoms): 20 to 632 s each on 16 vCPUs (AMD EPYC, Intel Xeon).", "r²SCAN+rVV10 single point on a slab in our DFT code, with a search for lower electronic states, 2 runs (64 to 78 atoms): 166 to 355 s each on 16 vCPUs (AMD EPYC, Intel Xeon).", "optB88-vdW single point on a slab in our DFT code, with a search for lower electronic states, 2 runs (64 to 78 atoms): 41 to 219 s each on 16 vCPUs (AMD EPYC, Intel Xeon).", "RPBE single point on a slab in our DFT code, with a search for lower electronic states, 2 runs (64 to 78 atoms): 45 to 80 s each on 16 vCPUs (AMD EPYC, Intel Xeon).", "searches for saddles and their ends with a learned potential, and not DFT (78 atoms): 35 s on one shared H100.", "rev-vdW-DF2 force constants of an adsorbate by finite differences in our DFT code, 3 runs (78 atoms): 518 to 810 s each on 16 vCPUs (AMD EPYC, Intel Xeon)."]}